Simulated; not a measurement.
{"property": "adsorption energy", "adsorbate": "H2S", "adsorbate_name": "hydrogen sulfide", "adsorbate_formula": "H2S", "surface": "bare Ru(0001)", "series": ["Adsorption of the hydrides of Si, P, S and Cl on bare Ru(0001), changing the element", "Adsorption of the hydrides of group 16 on bare Ru(0001), changing the element", "Adsorption of H2S and the thiols, RSH, on bare Ru(0001), changing the group R", "Adsorption of H2S on the close-packed faces of bare metals, changing the metal", "Adsorption of H2S on the metals, nitrides and oxides that meet in selective deposition, changing the surface", "Adsorption of H2S on Ru(0001), changing how the surface is ended"], "definition": "The energy of the slab with one adsorbate, less those of the relaxed clean slab and the free adsorbate, so that a negative one means binding. It has no zero-point, thermal or spin–orbit term.", "method": "Plane-wave PAW DFT, with a dipole correction and Gaussian smearing of 0.2 eV, extrapolated to none. r²SCAN+rVV10 relaxed the slabs at a cutoff of 570 eV with a shifted 2×2 mesh, and their energies are single points with a shifted 3×3 mesh. rev-vdW-DF2, vdW-DF2 and RPBE each relaxed the lowest structure and its references again, with no search of its own (so a looser form may be lower in it) and with the slab scaled to its own lattice, at 510 eV (570 for vdW-DF2). The free adsorbate is in a box, at Γ with 0.01 eV of smearing. The DFT code's cutoffs are the middle of a smooth edge, and its single points have its search for lower electronic states. The slab's runs have no spin.", "slab": "The slab was cut from the bulk crystal, with 4 atomic layers. The lowest 2 are held at the bulk's places. Its cell has 64 Ru, and one adsorbate on one side, which is 0.99 per nm².", "search": "The learned potential PET-MAD with D3 and another learned potential proposed poses from 208 starts and 32 further moves. DFT took a few steps in 12 trials, and went on to relax 3. The search was for the whole molecule, and didn't look for its reactions, whose products may lie much lower. Starts were put in contact, so a barrier may lie between the gas and a structure here.", "known_errors": "Against 16 measured energies of NH₃ and small organic molecules on Cu, Ag, Au and Pt, r²SCAN+rVV10 failed our check. It missed them by 0.22 eV on average (31% of their mean), always binding too strongly, and changes between like cases by 0.22 eV (42%). The other methods' errors in the energies were 11% in rev-vdW-DF2, 34% in vdW-DF2 and 55% in RPBE (4 cases). Against the RPA on its own structures, on Cu, Ru, Mo and TiN, r²SCAN+rVV10 bound molecules more strongly by 0.42 eV on average (44%, in 38 cases), and atoms and radicals by 0.45 eV (12%, in 17). rev-vdW-DF2 did so by 21% and 13%. In 70 random cases, two searches that were at least as thorough as this one differed by over 0.05 eV in five (by up to 1.2 eV, or about 50%), and in a sixth only one of them found a minimum with the molecule whole. So a lower structure is missed in a few per cent or more. In 25 cases, 1.3 to 2 times the area moved the energy by 0.02 eV on average (1%), and 0.19 at most. On ten metallic faces two more held layers moved CO's and O's energies by 0.06 eV on average (2%), and by 0.13 at most.", "adsorption_energy_eV": {"r²SCAN+rVV10": -1.33, "rev-vdW-DF2": -1.17, "vdW-DF2": -0.48, "RPBE": -0.54}, "agreement": "The 4 functionals agree on the sign. They span 0.85 eV, or 64% of r²SCAN+rVV10's value.", "lower_product_from_another_start": {"about": "So in r²SCAN+rVV10 the whole adsorbate is at best metastable. The barrier to this wasn't calculated and may be high, and other products may lie lower.", "binding": "It is split into S (bonded to the surface's Ru) and 2 × H (bonded to the surface's Ru). Within the adsorbate 2 S–H bonds opened.", "energy_from_the_same_zero_eV": {"r²SCAN+rVV10": -4.11, "rev-vdW-DF2": -3.81, "vdW-DF2": -2.72, "RPBE": -3.08}}, "log10_of_the_desorption_rate_per_s": {"about": "Only an estimate, which takes the binding energy for the barrier. Its prefactor of 1e15 per second is assumed, and could be off by two or three powers of ten. Each 0.1 eV of error in the energy is about another, and r²SCAN+rVV10 mostly binds too strongly, so the true rate is probably higher, and may lie outside the range. A reaction may come first.", "150 °C": {"r²SCAN+rVV10": -1, "range_over_the_functionals": [-1, 9]}, "300 °C": {"r²SCAN+rVV10": 3, "range_over_the_functionals": [3, 11]}}, "in_r²SCAN+rVV10": {"geometry": {"about": "A bond here is a distance within 0.4 Å of the sum of two covalent radii, or 0.3 Å with H.", "binding": "Its S is bonded to 2 Ru of the surface.", "bonds_to_the_surface": {"adsorbate S (which had bonds to 2 H) to surface Ru": {"ang": [2.32, 2.32], "bond_index_ICOBI": [0.39, 0.39]}}, "height_of_its_lowest_S_over_the_outermost_Ru_ang": 1.93, "its_most_changed_bonds_free_and_adsorbed_ang": {"S–H": [[1.341, 1.363], [1.341, 1.362]]}, "angles_free_and_adsorbed_deg": {"at its bonded S": [[91.9], [93.6]]}, "largest_move_in_the_slab_but_for_H_ang": {"Ru": 0.06}, "shortest_distance_to_its_periodic_images_ang": 9.12}, "parts_of_the_energy_eV": {"straining_the_slab": 0.11, "straining_the_adsorbate": 0.02, "joining_the_two_in_those_shapes": -1.46}, "rVV10's_term_within_the_whole_eV": -0.27, "bader_charges_e": {"net_on_the_adsorbate's_atoms": -0.03, "at_its_closest_bonds_before_and_after": {"adsorbate S (which had bonds to 2 H)": [0.06, -0.05], "surface Ru": [-0.06, 0.01]}}, "dipole_of_the_free_adsorbate_debye": 1.01, "work_function_clean_and_covered_eV": [5.15, 4.39], "d_band_centre_of_the_clean_site_from_the_fermi_level_eV": {"Ru": -1.59}, "vibrations": {"about": "Harmonic and unscaled. The slab is fixed but for atoms bonded to the adsorbate (unless 6.5 or more times as heavy as their partner), so some modes are partly the slab's. The zero-point change is with all of it fixed. The adsorbed list has only modes with over 12% of their kinetic energy on the adsorbate. Modes against the surface are rough, and those under 100 cm⁻¹ aren't listed.", "free_per_cm": [2717, 2702, 1202], "adsorbed_per_cm": [2455, 2443, 1188, 527, 470, 458, 293, 234, 131, 101], "change_of_zero_point_energy_on_adsorption_eV": 0.09}, "other_relaxed_structures": [{"binding": "Its S is bonded to 1 Ru of the surface.", "closest_bonds": ["adsorbate S (which had bonds to 2 H) to surface Ru, 2.37 Å"], "energy_from_the_same_zero_eV": -1.16}], "structure": {"about": "In Å, from the slab's nearest atom, with z along the outward normal.", "cell_ang": [[10.788, 0.0, 0.0], [-5.394, 9.343, 0.0], [0.0, 0.0, 23.0]], "adsorbate": ["S 1.36 -0.03 1.87", "H 1.36 0.97 2.80", "H 1.37 -1.02 2.81"], "nearest_atoms_of_the_slab": ["Ru 0.00 0.00 0.00", "Ru 2.73 0.00 0.00", "Ru 1.36 -2.41 -0.08", "Ru 1.37 2.39 -0.07", "Ru -1.34 -2.36 -0.06", "Ru 4.07 -2.36 -0.07", "Ru 1.37 0.76 -2.12", "Ru -1.34 2.33 -0.07", "Ru 4.07 2.34 -0.07", "Ru 0.02 -1.57 -2.12"]}}, "as_the_other_functionals_relaxed_it": {"rev-vdW-DF2": {"lattice_longer_by_percent": 0.5, "bond_from_its_S_to_Ru_ang": 2.33}, "vdW-DF2": {"lattice_longer_by_percent": 3.6, "bond_from_its_S_to_Ru_ang": 2.48}, "RPBE": {"lattice_longer_by_percent": 1.4, "bond_from_its_S_to_Ru_ang": 2.35}}, "orbital_levels_from_the_vacuum_eV": {"about": "An empty level within 1.2 eV of the vacuum is left out.", "r²SCAN+rVV10": {"free_adsorbate": {"highest_filled": -6.54}}}, "runs_below": "They are those on the slab with its adsorbate, and any that ran out of memory. The references' had like inputs, and are left out with their warnings. The first steps were stopped after six on purpose, which the DFT code can call a failure.", "run_times": ["relaxations with a learned potential, and not DFT, 2 runs (67 atoms): 1 to 14 s each on one shared H100.", "anneals by molecular dynamics, and relaxations with a learned potential, and not DFT (67 atoms): 31 s on one shared H100.", "search for poses with the learned potential PET-MAD-S 1.6.0 and D3 (67 atoms): 373 s on 16 vCPUs (AMD EPYC).", "r²SCAN+rVV10 first steps from several poses in the DFT code, 4 runs (67 atoms): 169 to 486 s each on 8 vCPUs (AMD EPYC).", "r²SCAN+rVV10 relaxation (67 atoms): 138 s on 8 vCPUs (AMD EPYC).", "r²SCAN+rVV10 forces at displaced structures, for vibrations, in the DFT code (67 atoms): 1,218 s on 8 vCPUs (AMD EPYC).", "r²SCAN+rVV10 single point, 3 runs (67 atoms): 196 to 478 s each on 8 vCPUs (AMD EPYC).", "rev-vdW-DF2 relaxation, 2 runs (67 atoms): 58 to 63 s each on 8 vCPUs (AMD EPYC).", "rev-vdW-DF2 single point, 2 runs (67 atoms): 52 to 58 s each on 8 vCPUs (AMD EPYC).", "vdW-DF2 relaxation, 2 runs (67 atoms): 82 to 95 s each on 8 vCPUs (AMD EPYC).", "vdW-DF2 single point, 2 runs (67 atoms): 62 to 70 s each on 8 vCPUs (AMD EPYC).", "RPBE relaxation, 2 runs (67 atoms): 45 to 59 s each on 8 vCPUs (AMD EPYC).", "RPBE single point, 2 runs (67 atoms): 46 to 49 s each on 8 vCPUs (AMD EPYC)."]}